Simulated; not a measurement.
{"formula": "LaSc2Fe9", "space_group": "R-3m", "property": "orbital make-up of the electronic states", "method": {"name": "r²SCAN, with Löwdin's projections of the states", "program": "our DFT code", "known_error": "In our tests on 61 crystals, our DFT code and VASP agreed within 0.05 eV on a centre and 1 point on a share nine times in ten, but another choice of orbitals often changes a share by 10 to 60% of itself, and typically moves a centre by 0.1 eV, or by 0.3 for an early metal's d and 0.7 for a metal's p."}, "notes": ["Our DFT code projects the states on free atoms' orbitals, made orthogonal by Löwdin's method, and our own script averages over energy, so counts and shares are approximate.", "A shell's centre is the mean energy of the middle 80% of its filled states, over all its element's atoms, and its marks are the means around their 10% and 90% points. Its count includes its share of the bonds, so a formally empty shell has one too.", "Energies are from the Fermi level, and states are counted down to −12 eV, or −17 for La 5d and Sc 3d. A shell may have gaps between its marks, so its centre is a mean and needn't be a level. Weight in a distant band can pull a mark far out, and the centre too.", "Densities of states are of both spins, and are converged to about 5%, except beside narrow peaks and in dips. Those at the Fermi level are averaged over about 0.1 eV, so beside a steep edge they take in its tail.", "The rest of the states lies in shells that aren't named, such as most elements' outer s, or in no orbital, as between the atoms. Most metals' empty p shells aren't projected on, so their neighbours' counts and shares take in part of that weight.", "The d shells of La and Sc are wide enough to take in part of the neighbours' states, so their weight in the filled states and at the Fermi level can be too high.", "The f shell of La is empty in the free atom, so its count is mixed in from other states, and its weight in the filled states and at the Fermi level depends much on the projection.", "The remaining notes are on the crystal's structure and ground state.", "r²SCAN puts the magnetic metals Cr, Fe and Co too low in energy beside many of their compounds, so one that has been made can seem unstable, most of all where that element is among its competing phases.", "r²SCAN can give a metal moments that are too large, or that the real one lacks, and can choose the wrong order."], "values": {"filled_shells": {"La 5d": {"electrons_per_atom": 2.8, "centre_eV": -2.43, "lower_mark_eV": -4.6, "upper_mark_eV": -0.5}, "La 4f": {"electrons_per_atom": 0.2, "centre_eV": -1.5, "lower_mark_eV": -3.5, "upper_mark_eV": -0.2}, "Sc 3d": {"electrons_per_atom": 1.9, "centre_eV": -1.47, "lower_mark_eV": -3.7, "upper_mark_eV": -0.2}, "Fe 3d": {"electrons_per_atom": 6.8, "centre_eV": -2.21, "lower_mark_eV": -3.9, "upper_mark_eV": -0.6}}, "states_at_the_fermi_level_per_eV_per_atom": 0.64, "mean_states_per_eV_per_atom_in_ranges_from_the_fermi_level": {"−1.5 to 0 eV": 1.42, "−0.3 to 0 eV": 0.89, "0 to 0.3 eV": 0.54, "0 to 1.5 eV": 0.69}, "shares_at_the_fermi_level_percent": {"Fe 3d": 58, "Sc 3d": 12, "La 5d": 4, "La 4f": 1, "the rest": 25}, "states_at_the_fermi_level_per_eV_per_atom_of_its_element": {"La 5d": 0.28, "La 4f": 0.089, "Sc 3d": 0.47, "Fe 3d": 0.5}}, "structure": {"cell": {"a": 5.061, "c": 24.374}, "sites": [["La", "3a", 0, 0, 0], ["Sc", "6c", 0, 0, 0.1442], ["Fe", "3b", 0, 0, 0.5], ["Fe", "6c", 0, 0, 0.333], ["Fe", "18h", 0.1665, 0.8335, 0.2477]], "relaxed_in": "r²SCAN", "starting_structure": "a guess, made by putting other elements into a known structure and scaling its cell"}, "ground_state": {"method": "r²SCAN", "program": "our DFT code", "energy_above_hull_meV_per_atom": 69, "magnetic_order": "ferrimagnetic"}, "notes_on_the_results": {"notes": ["Within 1.5 eV of the Fermi level the density of states, per eV and atom and averaged over about 0.1 eV, is highest (2.06) at −0.65 eV. Within 1.5 eV of the Fermi level it is lowest (0.46) at +0.45 eV."]}, "run_times": {"this_property": ["Our DFT code, r²SCAN single point with density of states (12 atoms, 8×8×8 k-mesh, 15×15×15 k-mesh for the density of states, spin-polarised): 66 s on 16 vCPUs (AMD EPYC)."]}}